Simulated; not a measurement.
{"formula": "YRh2", "space_group": "Fd-3m", "property": "surface energy and work function", "of": {"face": "(1 1 0)", "termination": "half a plane of Rh, with YRh at 1.33 Å beneath it as cut"}, "method": {"name": "r²SCAN on a slab", "program": "dft", "known_error": "In our r²SCAN tests, work functions were 0.2 eV too low on average and up to 0.7 (37 faces of 16 crystals), and five elements' mean surface energies within 21% of measurement; compounds' are untested."}, "notes": ["The surface stress is rough: in our test on one face of a metal, it went from 0.8 to 1.9 N/m with the mesh and the thickness.", "The cut leaves half of one plane on each side, and a face that ends in a whole plane can have very different values.", "The cut breaks 35.2 Y–Rh (3.11 Å), 15.1 Rh–Rh (2.65 Å) and 5.0 Y–Y (3.25 Å) bonds per nm², for the two new faces together.", "The slab is bare and stoichiometric. A learned potential (PET-OMat) chose its cut and starting positions, from which r²SCAN relaxed it. A reconstruction may have been missed, and no other thickness was tried."], "structure": {"origin_choice": 2, "cell": {"a": 7.499}, "sites": [["Y", "8a", 0.125, 0.125, 0.125], ["Rh", "16d", 0.5, 0.5, 0.5]], "relaxed_in": "r²SCAN", "starting_structure": "a measured one from the Crystallography Open Database", "slab": {"atoms": 30, "thickness_A": 13.3, "surface_cell": {"a": 5.3, "b": 7.5, "gamma": 90.0}}}, "values": {"surface_energy_J_per_m2": 1.94, "work_function_eV": 3.93, "tensile_surface_stress_averaged_over_directions_N_per_m": 1.5, "outer_atoms_move_out_from_slab_middle_A": {"Rh": -0.21}}, "ground_state": {"method": "r²SCAN", "program": "dft", "energy_above_hull_meV_per_atom": 0, "magnetic_order": "none"}, "notes_on_the_results": {"notes": ["Another cut of this face gives 2.01 J/m², as the mean of its two sides."]}, "run_times": {"this_property": ["The learned potential PET-OMat, first guess at the structure, which DFT may not use (6 atoms): 15 s on 4 vCPUs (AMD EPYC).", "The learned potential PET-OMat, screening and relaxations of candidate slabs, 4 runs (at most 112 atoms): from 44 s (1 face) to 3.5 min (7 faces) on 16 vCPUs (AMD EPYC), summing to 5.7 min.", "r²SCAN relaxation in a fixed cell, 2 runs (cell with vacuum, 4 steps): 69 s (24 atoms, 49 k-points) and 3.7 min (30 atoms, 35 k-points) on 4 vCPUs (Intel Xeon 6975P-C).", "r²SCAN relaxation in a fixed cell (48 atoms, 28 k-points, cell with vacuum, 6 steps): 7 s on one H100 GPU.", "r²SCAN relaxation in a fixed cell, 5 runs (cell with vacuum): from 29 s (24 atoms, 49 k-points, 5 steps) to 89 s (48 atoms, 28 k-points, 5 steps) on 16 vCPUs (AMD EPYC), summing to 4.8 min.", "r²SCAN single point, 7 runs: from 40 s (6 atoms, 2,178 k-points) to 8.0 min (30 atoms, 88 k-points, cell with vacuum) on 4 vCPUs, summing to 17 min.", "r²SCAN single point, 2 runs (48 atoms, cell with vacuum): 5 s (64 k-points) and 6 s (66 k-points) on one H100 GPU.", "r²SCAN single point, 5 runs: from 38 s (24 atoms, 121 k-points, cell with vacuum) to 81 s (48 atoms, 66 k-points, cell with vacuum) on 16 vCPUs (AMD EPYC), summing to 5.1 min.", "Together these used 5.7 vCPU-hours and 18 s of an H100.", "These runs were for 8 cuts of its faces together."]}}